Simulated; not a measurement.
{"formula": "SrNi2Rh", "space_group": "R-3m", "property": "plasma frequency and Fermi velocity", "method": {"name": "r²SCAN", "program": "The DFT code and BoltzTraP2 26.3.1", "known_error": "In our tests on 28 metals, its plasma frequencies missed the measured ones by 13% in the median and were mostly too high, most of all in the magnets Fe and FeSn, at 1.7 and 2.6 times the measured."}, "notes": ["BoltzTraP2 interpolated the bands from 264 irreducible k-points. The sums over the Fermi surface are at 300 K, without spin–orbit coupling. The plasma frequency is Drude's, unscreened. All electrons are taken to have one mean free path λ, which isn't calculated. Correlations that make electrons heavier are left out.", "These are the figures of the magnetic order that is given, and can change much with that order."], "caution": "The crystal's structure or ground state is in some doubt; see the notes after the results.", "structure": {"cell": {"a": 4.16, "c": 15.43}, "sites": [["Sr", "3a", 0, 0, 0], ["Ni", "6c", 0, 0, 0.185], ["Rh", "3b", 0, 0, 0.5]], "relaxed_in": "r²SCAN", "starting_structure": "a calculated one from the Alexandria database"}, "values": {"plasma_frequency_eV": 3.06, "rms_fermi_velocity_1e5_m_per_s": 1.9, "resistivity_times_mean_free_path_1e-16_ohm_m2": 17.4, "lowest_plasma_frequency_eV": 1.51, "highest_plasma_frequency_eV": 3.59, "resistivity_times_mean_free_path_along_best_axis_1e-16_ohm_m2": 12.3, "resistivity_times_mean_free_path_along_worst_axis_1e-16_ohm_m2": 101, "spin_polarisation_of_current_percent": 55}, "ground_state": {"method": "r²SCAN", "program": "dft", "energy_above_hull_meV_per_atom": 48, "magnetic_order": "ferromagnetic", "kind_of_order_is_decided_in_this_method": false}, "notes_on_the_results": {"notes": ["The plasma frequency is 3.59 eV in the ab plane and 1.51 along c, with a root mean square of 3.06.", "The resistivity times λ is 12.3 × 10⁻¹⁶ Ω m² in the ab plane and 101 along c, with a harmonic mean of 17.4.", "The mean plasma frequency is 2.69 eV for the majority spin and 1.46 eV for the minority spin, which add in squares. In these sums the two spins have 0.20 and 1.70 states per eV and atom, with root-mean-square velocities of 5.16 and 0.96 × 10⁵ m/s. With one relaxation time, the current's spin polarisation is 55%, in favour of the majority spin.", "The remaining notes are on the crystal's structure and ground state.", "The magnetic order is undecided, since the lowest states are too close to rank with confidence. DFT often gives a metal weak moments that the real one lacks, so this one's may not be real."]}, "run_times": {"this_property": ["r²SCAN single point with band energies, 3 runs (4 atoms, 3,456 k-points, spin-polarised): from 14 s (bands at 133 k-points) to 20 s (bands at 320 k-points) on 16 vCPUs (AMD EPYC), summing to 51 s.", "BoltzTraP2, band interpolation and Boltzmann transport, 2 runs (4 atoms): 11 s (8 bands, 264 irreducible k-points) and 12 s (9 bands, 133 irreducible k-points) on 4 vCPUs (AMD EPYC).", "Together these used 15 vCPU-minutes."]}}